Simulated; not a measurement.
{"formula": "SnGeSe2", "space_group": "P2_1/m", "property": "relaxed structure and formation energy", "method": {"name": "r²SCAN+rVV10", "program": "dft", "known_error": "On layered crystals in our tests, it missed measured formation enthalpies by 0.08 eV per atom and volumes by 1.9% on average. Its competing phases and elements may have used any of our builds. Put on one zero, their energies agreed within 0.13 meV per atom in nine of ten, but about one magnetic run in fifty ended in another state."}, "notes": ["A learned potential took the relaxation's first steps, and DFT finished it. No distortion of lower symmetry was looked for, except any that an order of spins or orbitals brings, so the crystal may be unstable against one.", "The values with spin–orbit coupling rest on a further run, with no atom moved. All the others leave it out.", "The hull is built from a list of measured and predicted phases of these elements, in the same method. Most of those were relaxed by a learned potential and then loosely by DFT, which in a few left the potential's cell as it was.", "A label such as Se1 counts that element's sites, in the structure's order.", "The formation energy is relative to grey Sn, diamond Ge and trigonal Se."], "caution": "Some of these results are doubtful; see the notes after them.", "values": {"formation_energy_eV_per_atom": -0.331, "energy_above_hull_meV_per_atom": 29, "cohesive_energy_eV_per_atom": 3.56, "band_gap_eV": 0.8, "gap_is_direct": false, "least_direct_gap_eV": 1.05, "density_g_per_cm3": 5.69, "volume_Å3_per_atom": 25.49, "magnetic_order": "none", "formation_energy_with_spin_orbit_eV_per_atom": -0.326, "band_gap_with_spin_orbit_eV": 0.79, "least_direct_gap_with_spin_orbit_eV": 1.04, "dimensions_of_bonding": 2, "is_polar": false, "nearest_neighbours_Å": {"Ge–Se": 2.57, "Sn–Se": 2.74}, "neighbours": {"Sn": "5 Se (1 at 2.74, 2 at 2.75 and 2 at 3.37 Å) and 2 Sn at 3.53 Å [1 more Se at 3.59 Å]", "Ge": "3 Se (1 at 2.57 and 2 at 2.60 Å) [GeSe₃ trigonal pyramid]", "Se1": "2 Ge at 2.60 Å and 1 Sn at 2.74 Å", "Se2": "1 Ge at 2.57 Å and 4 Sn (2 at 2.75 and 2 at 3.37 Å)"}, "shortest_distances_of_other_pairs_Å": {"Ge–Ge": 3.57}, "lowest_mixture_of_other_formulas": [{"formula": "GeSe", "space_group": "R-3m", "share_of_atoms": 0.5, "formation_energy_eV_per_atom": -0.242, "structure_is_from": "Alexandria"}, {"formula": "SnSe", "space_group": "Pnma", "share_of_atoms": 0.5, "formation_energy_eV_per_atom": -0.478, "structure_is_from": "the Materials Project"}], "energy_above_that_mixture_meV_per_atom": 29}, "structure": {"cell": {"a": 4.562, "b": 3.962, "c": 11.282, "beta": 90.44}, "sites": [["Sn", "2e", 0.1061, 0.25, 0.1223], ["Ge", "2e", 0.3724, 0.25, 0.6207], ["Se", "2e", -0.0072, 0.25, 0.3603], ["Se", "2e", 0.4847, 0.25, 0.8444]], "relaxed_in": "r²SCAN+rVV10", "before_relaxation": {"source": "a calculated one from the Open Quantum Materials Database", "space_group": "P2_1/m", "cell": {"a": 4.524, "b": 4.053, "c": 11.514, "beta": 90.86}, "sites": [["Sn", "2e", 0.0998, 0.25, 0.1232], ["Ge", "2e", 0.3722, 0.25, 0.6252], ["Se", "2e", 0.0017, 0.25, 0.3605], ["Se", "2e", 0.4769, 0.25, 0.8474]]}}, "notes_on_the_results": {"notes": ["Through its 5 Se, Sn shares edges with 4 Sn and 2 Ge, and corners with 4 Sn (Sn–Se–Sn 162°) and 2 Ge. Through its 3 Se, Ge shares edges with 2 Sn, and corners with 2 Sn and 2 Ge (Ge–Se–Ge 99°).", "The strongest bonds, judged by their lengths, form layers, and the shortest contact between those is Ge–Se at 3.40 Å.", "Another structure of this formula, one from the Materials Project in space group Pmc2_1, lies 8 meV per atom below the crystal. That structure has a formation energy of −0.339 eV per atom and 25.3 Å³ per atom, and is listed with 8 atoms in its primitive cell. On its own mesh of k-points, that structure's gap is 1.0 eV in r²SCAN+rVV10.", "The GeSe in the mixture lies 29 meV per atom below a measured form, which is in space group Pnma (COD 1528768).", "No moments survive from a start with parallel spins.", "The band gap is indirect, from a point near k = (0.4, 0, −0.39) to a point near k = (0.01, 0.36, 0.01). The least direct gap lies at a point near k = (0.42, 0, −0.38). Here k is in the reciprocal axes of the conventional cell.", "At its size, the gap in r²SCAN+rVV10 is typically 20 to 40% too narrow, by our tests, and can be under half the real one."]}, "run_times": {"relaxation_and_ground_state": ["The learned potential PET-MAD, first guess at the structure, which DFT may not use (8 atoms): 17 s on 4 vCPUs (AMD EPYC).", "r²SCAN+rVV10 single point, 2 runs (8 atoms): 8 s (60 k-points) and 13 s (50 k-points, spin-polarised) on 4 vCPUs (AMD EPYC).", "r²SCAN+rVV10 relaxation (8 atoms, 50 k-points, 11 steps): 28 s on 4 vCPUs (AMD EPYC).", "r²SCAN+rVV10 relaxation (8 atoms, 192 k-points, 9 steps): 20 s on 16 vCPUs (AMD EPYC).", "r²SCAN+rVV10 single point with band energies, 2 runs (8 atoms, 100 k-points): 7 s (bands at 67 k-points) and 8 s (bands at 192 k-points) on 16 vCPUs (AMD EPYC).", "r²SCAN+rVV10 single point with band energies, 2 runs (8 atoms, 100 k-points): 13 s (bands at 35 k-points) and 17 s (bands at 55 k-points) on 4 vCPUs (AMD EPYC).", "r²SCAN+rVV10+SOC single point with band energies (8 atoms, 60 k-points, bands at 15 k-points): 10 s on 16 vCPUs (AMD EPYC).", "Together these used 18 vCPU-minutes."]}}